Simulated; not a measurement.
{"formula": "HfTiRh2Bi2", "space_group": "Pm", "property": "band gap under pressure", "method": {"name": "r²SCAN, from cells of slightly less and more volume with the shape and atoms relaxed, at 0 K", "program": "dft", "known_error": "In our tests of r²SCAN on nine mostly stiff crystals without moments, the gap's dE/d ln V was on average 1.0 eV from the measured one and its dE/dP 7 meV per GPa, though a soft crystal's error per GPa can be many times that."}, "notes": ["The slopes leave out spin–orbit coupling, which can change them."], "caution": "Some of these results are doubtful; see the notes after them.", "structure": {"cell": {"a": 8.918, "b": 4.463, "c": 13.377, "beta": 109.47}, "sites": [["Hf", "1a", 0, 0, 0], ["Hf", "1a", 0.2506, 0, 0.499], ["Hf", "1a", 0.5012, 0, 0.0003], ["Hf", "1b", 0.1246, 0.5, 0.7489], ["Ti", "1a", 0.7486, 0, 0.4974], ["Ti", "1b", 0.3764, 0.5, 0.2503], ["Ti", "1b", 0.6246, 0.5, 0.7473], ["Ti", "1b", 0.8748, 0.5, 0.2498], ["Rh", "1a", 0.1866, 0, 0.8745], ["Rh", "1a", 0.4396, 0, 0.3728], ["Rh", "1a", 0.6879, 0, 0.8722], ["Rh", "1a", 0.9347, 0, 0.3737], ["Rh", "1b", 0.063, 0.5, 0.1281], ["Rh", "1b", 0.3159, 0.5, 0.6241], ["Rh", "1b", 0.566, 0.5, 0.1277], ["Rh", "1b", 0.8088, 0.5, 0.6217], ["Bi", "1a", 0.1257, 0, 0.251], ["Bi", "1a", 0.3782, 0, 0.7493], ["Bi", "1a", 0.6263, 0, 0.2507], ["Bi", "1a", 0.8702, 0, 0.7455], ["Bi", "1b", 0.2518, 0.5, 0.0031], ["Bi", "1b", 0.502, 0.5, 0.4968], ["Bi", "1b", 0.7503, 0.5, 0.999], ["Bi", "1b", 0.9963, 0.5, 0.4975]], "relaxed_in": "r²SCAN", "starting_structure": "a calculated one from the Open Quantum Materials Database"}, "values": {"gap_slope_with_pressure_meV_per_GPa": null, "gap_slope_with_log_volume_eV": null, "least_direct_gap_slope_with_log_volume_eV": null, "hydrostatic_bulk_modulus_GPa": 138}, "ground_state": {"method": "r²SCAN", "program": "dft", "energy_above_hull_meV_per_atom": 6, "band_gap_eV": 0.98, "band_gap_with_spin_orbit_eV": 0.93, "magnetic_order": "none"}, "notes_on_the_results": {"notes": ["With 2% less and more volume (steps of 0.02 in ln V), and the shape and atoms relaxed, the pressure changes by +2.88 and −2.62 GPa, which is a bulk modulus of 138 GPa. Each 1% of volume changes a by 0.33%, b by 0.33% and c by 0.34%, and the angles too.", "The r²SCAN gap changes by +22 meV when squeezed and by −36 meV when stretched. Those make no single slope. The squeezed side alone gives a dE/d ln V of −1.12 eV and the stretched side −1.82, and neither counts as a result.", "The least direct gap changes by +25 meV when squeezed and by −92 meV when stretched. Those make no single slope. The squeezed side alone gives a dE/d ln V of −1.25 eV and the stretched side −4.58, and neither counts as a result.", "The remaining notes are on the crystal's structure and ground state.", "Spin–orbit coupling narrows the gap in r²SCAN little, if at all. In our tests on such compounds of Pb, Bi or Po, that gap was typically 20 to 30% narrower than HSE06's, which may itself be too wide."]}, "run_times": {"this_property": ["r²SCAN relaxation in a fixed cell, 7 runs (24 atoms, 72 k-points): from 27 s (1 step) to 2.9 min (4 steps) on 16 vCPUs, summing to 13 min.", "r²SCAN single point with band energies, 3 runs (24 atoms, bands at 30 k-points): from 17 s (48 k-points) to 32 s (18 k-points) on 16 vCPUs, summing to 66 s.", "Together these used 3.8 vCPU-hours."]}}